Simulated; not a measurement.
{"material": "Ti on diamond(111)", "family": "contacts to diamond", "design": {"semiconductor": "diamond", "face": "(111)", "contact": "Ti", "termination": null}, "name": "Ti on diamond(111)", "semiconductor": "diamond", "semiconductor_face": "(111)", "contact": "Ti", "contact_structure": "hcp", "contact_space_group": "P6_3/mmc", "spin": "none, so any magnetic order is left out", "terminating_element": null, "segregated_element": null, "method": "Periodic cells of alternating semiconductor and contact, each with two interfaces and its own orientation of the contact, which takes the strain. The learned potential PET-MAD chose each cell's endings and arrangement. Our DFT code then relaxed all but the semiconductor's middle in r²SCAN (PAW, 480 eV). A barrier joins r²SCAN's Fermi level to the bulk's HSE06 band edges through the electrostatic potential in that middle, with spin–orbit coupling in the valence edge. It and the interface energy are means of the cell's two interfaces. The interface energy is against the bulk semiconductor and the strained contact, whose strain energy is the learned potential's, at the chemical potentials given, which are in the middle of any range that is left free, and against the pure element for any added atoms. That with no reservoir has each cell at the potentials that favour it least, of those that the two crystals allow. A relaxation has settled once its forces are under 0.12 eV/Å and the next step promises under 0.03 eV, or once they are under 0.35 eV/Å and two steps have gained under 0.03 eV.", "check_against_measurements": {"summary": "This method failed its comparison with measurements on such contacts. Against published hole barriers of 38 contacts on bare or terminated diamond, it was 0.62 eV off (root mean square), and 0.31 eV too high on average. The difference between two contacts or terminations was 0.66 eV off, which ties with the 0.67 eV of predicting none. Compounds and interface energies are unchecked. That comparison came before terminated faces were made to keep their order, and a rerun of most of those cases was no better. The calculated gap is 5.30 eV, against a measured 5.47 (as quoted by Baumann and Nemanich, Journal of Applied Physics 83, 2072, 1998). So these values are this method's, and aren't known to be a real contact's.", "properties": {}}, "notes": ["with one cell, the barrier is that of the arrangement found, and another search could give a different one", "every interface is clean and at 0 K; the search lets the outer 3 to 4 Å of each crystal mix, which for a reactive metal can take up most or all of the contact, as that may be only 11 Å thick", "the search is short and can miss the lowest arrangement, and the barriers have no image lowering or band bending", "the k-mesh is shifted to leave out the zone's centre, so states at a band's very edge aren't sampled; a negative barrier means that the Fermi level lies in the band, and its size is rough", "VASP supplied the band edges' small steps from the k-mesh to the true extrema, and the spin–orbit shift"], "electron_barrier_eV": 4.11, "hole_barrier_eV": 1.18, "hse06_band_gap_eV": 5.3, "interface_energy_J_per_m2": 1.86, "interface_energy_with_no_reservoir_J_per_m2": 1.86, "values_are": "means over the cells", "cells_without_a_result": 0, "barrier_standard_error_eV": 0.14, "barrier_standard_error_is": "from the 0.14 eV by which such a contact's cells usually scatter", "chemical_potentials_against_the_elements_eV": {"C": 0.0, "Ti": 0.0}, "cells": [{"contact_face": "(0001)", "contact_strains_percent": [-0.9, -0.9], "area_angstrom2": 22.0, "formula": "C72Ti18", "electron_barrier_eV": 4.11, "hole_barrier_eV": 1.18, "interface_energy_J_per_m2": 1.86, "k_mesh": [6, 6, 1], "largest_force_eV_per_angstrom": 0.271, "relaxation_settled": true, "thickest_mixed_layer_angstrom": 0.0, "contact_atoms": 18, "contact_atoms_over_3.6_angstrom_from_the_semiconductors": 12, "structure_from_the_learned_potential": {"lattice_angstrom": [[5.035, 0.0, 0.0], [-2.518, 4.361, 0.0], [1.65, -1.524, 32.405]], "species": ["Ti", "Ti", "Ti", "Ti", "Ti", "Ti", "C", "C", "C", "C", "C", "C", "C", "C", "C", "C", "C", "C", "C", "C", "C", "C", "C", "C", "C", "C", "C", "C", "C", "C", "C", "C", "C", "C", "C", "C", "C", "C", "C", "C", "C", "C", "C", "C", "C", "C", "C", "C", "C", "C", "C", "C", "C", "C", "C", "C", "C", "C", "C", "C", "C", "C", "C", "C", "C", "C", "C", "C", "C", "C", "C", "C", "C", "C", "C", "C", "C", "C", "Ti", "Ti", "Ti", "Ti", "Ti", "Ti", "Ti", "Ti", "Ti", "Ti", "Ti", "Ti"], "cartesian_positions_angstrom": [[2.792, 3.377, -12.663], [3.221, 0.72, -12.668], [0.27, 2.417, -12.667], [1.259, 0.722, -10.728], [1.262, 3.63, -10.227], [3.781, 2.175, -10.179], [0.003, 2.909, -8.478], [3.775, 0.719, -8.476], [2.518, 2.902, -8.472], [1.261, 0.723, -8.497], [1.261, 3.629, -7.986], [2.509, 1.44, -7.992], [-1.257, 3.643, -7.988], [0.009, 1.444, -7.995], [-1.256, 3.636, -6.416], [1.261, 3.633, -6.416], [-0.001, 1.454, -6.421], [2.524, 1.457, -6.419], [2.518, 4.36, -5.914], [0.006, 4.361, -5.907], [1.261, 2.177, -5.914], [-1.254, 2.183, -5.91], [2.522, 0.001, -4.368], [0.003, 0.0, -4.369], [1.263, 2.184, -4.367], [-1.259, 2.182, -4.368], [1.262, 0.729, -3.86], [0.001, 2.91, -3.854], [3.778, 0.729, -3.856], [2.521, 2.911, -3.857], [1.259, 0.727, -2.313], [0.0, 2.907, -2.313], [3.777, 0.727, -2.313], [2.518, 2.907, -2.313], [2.518, 1.454, -1.799], [1.259, 3.634, -1.799], [0.0, 1.454, -1.799], [-1.259, 3.634, -1.799], [2.518, 1.454, -0.257], [1.259, 3.634, -0.257], [0.0, 1.454, -0.257], [-1.259, 3.634, -0.257], [-1.259, 2.18, 0.257], [-2.518, 4.361, 0.257], [1.259, 2.18, 0.257], [0.0, 4.361, 0.257], [-1.259, 2.18, 1.799], [-2.518, 4.361, 1.799], [1.259, 2.18, 1.799], [0.0, 4.361, 1.799], [0.0, 2.907, 2.313], [1.259, 0.727, 2.313], [2.518, 2.907, 2.313], [3.777, 0.727, 2.313], [0.0, 2.909, 3.853], [1.26, 0.727, 3.856], [2.519, 2.908, 3.857], [3.776, 0.728, 3.856], [-1.261, 3.634, 4.364], [1.259, 3.635, 4.369], [-0.0, 1.458, 4.367], [2.518, 1.455, 4.368], [-1.26, 3.638, 5.904], [2.516, 1.458, 5.913], [-0.001, 1.452, 5.913], [1.256, 3.634, 5.915], [0.002, -0.001, 6.418], [0.001, 4.358, 6.418], [3.78, 2.182, 6.417], [1.262, 2.181, 6.417], [-0.007, 0.006, 7.988], [2.529, 0.002, 7.985], [3.779, 2.174, 7.987], [1.264, 2.177, 7.992], [3.777, 0.728, 8.48], [2.522, 2.909, 8.475], [0.003, 2.906, 8.475], [1.263, 0.721, 8.476], [-1.256, 3.627, 10.2], [1.265, 2.173, 10.232], [3.779, 0.722, 10.677], [2.819, 2.385, 12.677], [0.665, 0.718, 12.679], [0.297, 3.419, 12.676], [3.768, 0.702, 14.834], [1.24, 2.222, 15.085], [-1.201, 3.625, 15.087], [2.945, 2.084, 17.298], [0.396, 3.558, 17.653], [0.363, 0.668, 17.292]]}, "structure_relaxed_in_r2scan": {"lattice_angstrom": [[5.035, 0.0, 0.0], [-2.518, 4.361, 0.0], [1.706, -1.42, 32.422]], "species": ["Ti", "Ti", "Ti", "Ti", "Ti", "Ti", "C", "C", "C", "C", "C", "C", "C", "C", "C", "C", "C", "C", "C", "C", "C", "C", "C", "C", "C", "C", "C", "C", "C", "C", "C", "C", "C", "C", "C", "C", "C", "C", "C", "C", "C", "C", "C", "C", "C", "C", "C", "C", "C", "C", "C", "C", "C", "C", "C", "C", "C", "C", "C", "C", "C", "C", "C", "C", "C", "C", "C", "C", "C", "C", "C", "C", "C", "C", "C", "C", "C", "C", "Ti", "Ti", "Ti", "Ti", "Ti", "Ti", "Ti", "Ti", "Ti", "Ti", "Ti", "Ti"], "cartesian_positions_angstrom": [[2.84, 3.439, -12.692], [3.126, 0.719, -12.686], [0.298, 2.328, -12.683], [1.25, 0.701, -10.562], [1.252, 3.621, -10.306], [3.769, 2.164, -10.301], [-0.012, 2.91, -8.499], [3.773, 0.73, -8.499], [2.517, 2.906, -8.497], [1.255, 0.733, -8.452], [1.253, 3.635, -8.016], [2.509, 1.452, -7.991], [-1.264, 3.646, -7.991], [-0.001, 1.452, -7.992], [-1.258, 3.624, -6.425], [1.261, 3.627, -6.433], [-0.001, 1.451, -6.424], [2.524, 1.451, -6.424], [2.52, 4.355, -5.926], [0.001, 4.356, -5.924], [1.261, 2.174, -5.921], [-1.257, 2.175, -5.912], [2.522, -0.007, -4.374], [0.002, -0.008, -4.377], [1.263, 2.175, -4.372], [-1.256, 2.174, -4.37], [1.261, 0.719, -3.857], [0.002, 2.902, -3.856], [3.78, 0.72, -3.857], [2.521, 2.902, -3.856], [1.259, 0.727, -2.313], [0.0, 2.907, -2.313], [3.777, 0.727, -2.313], [2.518, 2.907, -2.313], [2.518, 1.454, -1.799], [1.259, 3.634, -1.799], [0.0, 1.454, -1.799], [-1.259, 3.634, -1.799], [2.518, 1.454, -0.257], [1.259, 3.634, -0.257], [0.0, 1.454, -0.257], [-1.259, 3.634, -0.257], [-1.259, 2.18, 0.257], [-2.518, 4.361, 0.257], [1.259, 2.18, 0.257], [0.0, 4.361, 0.257], [-1.259, 2.18, 1.799], [-2.518, 4.361, 1.799], [1.259, 2.18, 1.799], [0.0, 4.361, 1.799], [0.0, 2.907, 2.313], [1.259, 0.727, 2.313], [2.518, 2.907, 2.313], [3.777, 0.727, 2.313], [0.002, 2.908, 3.856], [1.259, 0.729, 3.854], [2.518, 2.909, 3.856], [3.778, 0.727, 3.858], [-1.258, 3.636, 4.365], [1.26, 3.634, 4.375], [0.002, 1.455, 4.373], [2.517, 1.456, 4.372], [-1.257, 3.634, 5.906], [2.518, 1.454, 5.922], [0.002, 1.455, 5.922], [1.26, 3.633, 5.925], [0.008, -0.002, 6.421], [-0.004, 4.357, 6.422], [3.778, 2.186, 6.42], [1.261, 2.18, 6.436], [-0.006, 0.0, 7.988], [2.522, -0.0, 7.989], [3.773, 2.172, 7.986], [1.258, 2.179, 8.017], [3.775, 0.724, 8.438], [2.52, 2.91, 8.498], [-0.008, 2.903, 8.496], [1.261, 0.721, 8.496], [-1.256, 3.641, 10.316], [1.266, 2.183, 10.322], [3.79, 0.738, 10.531], [2.878, 2.301, 12.678], [0.565, 0.72, 12.682], [0.356, 3.521, 12.663], [3.757, 0.671, 14.963], [1.233, 2.253, 15.094], [-1.172, 3.651, 15.089], [2.968, 2.175, 17.28], [0.445, 3.659, 17.562], [0.414, 0.743, 17.306]]}}], "run_times": ["structure search with the learned potential PET-MAD (90 atoms): 485 s on 16 vCPUs (Intel Xeon).", "r²SCAN relaxation in our DFT code (90 atoms): 240 s on 16 vCPUs (AMD EPYC).", "r²SCAN single point in our DFT code (90 atoms): 177 s on 16 vCPUs (AMD EPYC)."]}